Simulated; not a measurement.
{"formula": "BiTiSbO6", "space_group": "P312", "property": "elastic stiffness", "method": {"name": "r²SCAN, from the stresses under strains of about 1% with the atoms relaxed, at 0 K", "program": "dft", "known_error": "In our tests of r²SCAN on semiconductors and insulators without moments, the bulk modulus was typically 6% from the measured one (167 crystals), and the shear modulus 4%, mostly too high (57)."}, "notes": ["The constants are the independent ones, in Voigt's notation, with x along a and y in the plane of a and b.", "The first three moduli are a polycrystal's, as Hill's means of Reuss's and Voigt's bounds, and they give the sound speeds and the Debye temperature. The hydrostatic bulk modulus is a single crystal's, in the limit of zero pressure. The minimum conductivity is Cahill's estimate of what vibrations alone would carry in the same solid fully disordered, at high temperature, and isn't the crystal's.", "An elastically stable crystal can still have unstable vibrations.", "The values leave out spin–orbit coupling.", "The remaining notes are on the crystal's structure and ground state.", "With spin–orbit coupling a gap in r²SCAN is usually too narrow, so it needn't be nearer the real one than the gap without."], "values": {"bulk_modulus_GPa": 149, "shear_modulus_GPa": 66.5, "young_modulus_GPa": 174, "poisson_ratio": 0.31, "elastically_stable": true, "elastic_constants_GPa": {"C11": 282, "C12": 134, "C13": 99.5, "C33": 171, "C44": 71.9, "C15": 25.0}, "density_g_per_cm3": 6.7, "hydrostatic_bulk_modulus_GPa": 143, "bulk_modulus_bounds_GPa": [143, 156], "shear_modulus_bounds_GPa": [62.5, 70.5], "universal_anisotropy_index": 0.74, "bulk_over_shear_modulus": 2.24, "young_moduli_along_x_y_z_GPa": [183, 183, 124], "linear_compressibilities_along_x_y_z_per_TPa": [1.4, 1.4, 4.21], "longitudinal_sound_speed_km_per_s": 5.96, "transverse_sound_speed_km_per_s": 3.15, "mean_sound_speed_km_per_s": 3.52, "debye_temperature_K": 445, "minimum_lattice_thermal_conductivity_W_per_m_K": 1.2}, "structure": {"cell": {"a": 5.231, "c": 4.961}, "sites": [["Bi", "1a", 0, 0, 0], ["Ti", "1d", "1/3", "2/3", 0.5], ["Sb", "1f", "2/3", "1/3", 0.5], ["O", "6l", 0.0022, 0.3715, 0.2825]], "relaxed_in": "r²SCAN", "starting_structure": "a calculated one, made by putting other elements into a structure from the Materials Project or the Crystallography Open Database and relaxing it with the learned potential PET-OMat"}, "ground_state": {"method": "r²SCAN", "program": "dft", "energy_above_hull_meV_per_atom": 27, "magnetic_order": "none"}, "notes_on_the_results": {"notes": ["The remaining notes are on the crystal's structure and ground state.", "Without spin–orbit coupling, a wide gap in r²SCAN of an oxide of Bi is typically within about 10% of the measured edge of absorption."]}, "run_times": {"this_property": ["r²SCAN relaxation in a fixed cell for the elastic constants, 4 runs (9 atoms, 6×6×6 k-mesh, 6 steps): 15 to 22 s each on 16 vCPUs (AMD EPYC), summing to 73 s.", "r²SCAN relaxation in a fixed cell for the elastic constants (9 atoms, 6×6×6 k-mesh, 2 steps): 15 s on 4 vCPUs (AMD EPYC).", "Together these used 20 vCPU-minutes."]}}